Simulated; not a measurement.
{"formula": "Sr6Ge2ON", "space_group": "Fm-3m", "property": "orbital make-up of the electronic states", "method": {"name": "r²SCAN+rVV10, with Löwdin's projections of the states", "program": "our DFT code", "known_error": "In our tests on 61 crystals, our DFT code and VASP agreed within 0.05 eV on a centre and 1 point on a share nine times in ten, but another choice of orbitals often changes a share by 10 to 60% of itself, and typically moves a centre by 0.1 eV, or by 0.3 for an early metal's d and 0.7 for a metal's p."}, "notes": ["Our DFT code projects the states on free atoms' orbitals, made orthogonal by Löwdin's method, and our own script averages over energy, so counts and shares are approximate.", "A shell's centre is the mean energy of the middle 80% of its filled states, over all its element's atoms, and its marks are the means around their 10% and 90% points. Its count includes its share of the bonds, so a formally empty shell has one too.", "What a shell has below the lowest energy that is counted, as in the 2s bands of N, O and F, is left out, so its count can be short.", "Energies are from the Fermi level, and states are counted down to −12 eV, or −17 for Ge 4s. A shell may have gaps between its marks, so its centre is a mean and needn't be a level. Weight in a distant band can pull a mark far out, and the centre too.", "Densities of states are of both spins, and are converged to about 5%, except beside narrow peaks and in dips. Those at the Fermi level are averaged over about 0.1 eV, so beside a steep edge they take in its tail.", "The rest of the states lies in shells that aren't named, such as most elements' outer s, or in no orbital, as between the atoms. Most metals' empty p shells aren't projected on, so their neighbours' counts and shares take in part of that weight.", "The empty d shell of Sr is projected on for the shares, and not for the counts.", "The d shell of Sr is wide enough to take in part of the neighbours' states, so its weight at the Fermi level can be too high."], "values": {"filled_shells": {"Ge 4s": {"electrons_per_atom": 1.7, "centre_eV": -6.89, "lower_mark_eV": -7.1, "upper_mark_eV": -6.6}, "Ge 4p": {"electrons_per_atom": 4.2, "centre_eV": -0.58, "lower_mark_eV": -1.4, "upper_mark_eV": -0.1}, "O 2p": {"electrons_per_atom": 5.4, "centre_eV": -3.42, "lower_mark_eV": -3.5, "upper_mark_eV": -2.6}, "N 2p": {"electrons_per_atom": 4.9, "centre_eV": -1.1, "lower_mark_eV": -1.7, "upper_mark_eV": -0.6}}, "states_at_the_fermi_level_per_eV_per_atom": 0.53, "mean_states_per_eV_per_atom_in_ranges_from_the_fermi_level": {"−1.5 to 0 eV": 1.04, "−0.3 to 0 eV": 1.16, "0 to 0.3 eV": 0.27, "0 to 1.5 eV": 0.075}, "shares_at_the_fermi_level_percent": {"Ge 4p": 58, "Sr 4d": 37, "N 2p": 1, "the rest": 3}, "states_at_the_fermi_level_per_eV_per_atom_of_its_element": {"Sr 4d": 0.33, "Ge 4s": 0.005, "Ge 4p": 1.56, "O 2p": 0.017, "N 2p": 0.054}}, "structure": {"cell": {"a": 10.14}, "sites": [["Sr", "24e", 0.2514, 0, 0], ["Ge", "8c", 0.25, 0.25, 0.25], ["O", "4a", 0, 0, 0], ["N", "4b", 0.5, 0.5, 0.5]], "relaxed_in": "r²SCAN+rVV10", "starting_structure": "a calculated one from the Alexandria database"}, "ground_state": {"method": "r²SCAN+rVV10", "program": "our DFT code", "energy_above_hull_meV_per_atom": 6, "magnetic_order": "none"}, "notes_on_the_results": {"notes": ["Within 1.5 eV of the Fermi level the density of states, per eV and atom and averaged over about 0.1 eV, is highest (1.59) at −1.20 eV. It stays above half of that from −1.43 to −1.02 eV. Unaveraged, it is under 0.002, as in a gap or a very light band, from about +0.69 to +1.14 eV."]}, "run_times": {"this_property": ["Our DFT code, r²SCAN+rVV10 single point with density of states, 2 runs (10 atoms, 6×6×6 k-mesh, 11×11×11 k-mesh for the density of states): 12 to 15 s each on 16 vCPUs (AMD EPYC).", "Of these, the runs added for the analysis of the shells (methods run: r²SCAN+rVV10) used 3.2 vCPU-minutes.", "Of these, the runs added for the analysis of the Fermi level (methods run: r²SCAN+rVV10) used 4.0 vCPU-minutes.", "A calculation may also rest on runs that weren't added for it."]}}